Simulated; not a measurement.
{"formula": "BN", "crystal": "cubic BN", "space_group": "F-43m", "property": "how much a point defect lowers the lattice thermal conductivity", "of": {"defect": "P on N's site", "site": "4c (0.25, 0.25, 0.25)", "charge": 0, "unpaired_electrons": 0, "guest's_distance_from_that_site_in_r²SCAN_Å": 0.0, "masses_amu": {"P": 31.0, "N": 14.0}, "1e20_per_cm3_as_percent_of_the_atoms": 0.059}, "series": ["Defects on N's site in cubic BN, at a charge of 0, as scatterers of heat", "P on N's site in cubic BN, at each charge, as a scatterer of heat", "P on N's site in different crystals, at a charge of 0, as a scatterer of heat"], "method": {"programs": "VASP 6.6.1 for the forces, phono3py 4.13 for three-phonon scattering and the Boltzmann equation, FourPhonon 1.3 for four-phonon scattering, and our own scripts for the sum over the three lowest branches, isotope scattering (by Tamura's formula), relaxations, force constants and T-matrix", "steps": ["The defect's spin and starting structure were taken from a separate search of ours in VASP, among several structures. By that search's energies in r²SCAN, set against HSE06's band edges, this is its stable charge for Fermi levels from 0.72 to 5.79 eV above the valence-band top, in a gap of 5.79 eV.", "It was relaxed in r²SCAN in supercells of 64 and 216 sites, and from r²SCAN's structure in HSE06 and in PBEsol in 64, each at that method's own lattice constants. Since one k-point can distort a defect in the small supercell, r²SCAN relaxed it there with 4 symmetric ones, and the force that one alone then leaves was taken out of the other two methods' relaxations. Its distances and stretching constants are given for the large supercell in r²SCAN, and for the small one in the other two.", "In each of those, force constants were calculated for the guest and its first neighbours, and for any far-moved or spin-bearing atoms and their neighbours, by moves of ±0.02 Å, with symmetry used for equivalent atoms. In r²SCAN's small supercell that was done for the nearest 17 atoms, out to about the second neighbours, and every method takes the outer ones' part from there. HSE06 and PBEsol take the change from the small supercell to the large one from r²SCAN. Further out, to about 7 Å, the change in the force constants comes from the defect's strain and the pure crystal's third-order constants.", "Each phonon's rate of scattering is the T-matrix's, which holds to all orders for one defect in an endless crystal (after Mingo and others, 2010). It's averaged over the defect's orientations, multiplied by the concentration, and added to the phonon's other rates. A rate that is given for a frequency is a weighted mean over the phonons within about 12% of it, each scaled to it as the fourth power (or within about 20% and as the square, for the pure crystal's). So near a sharp resonance it can be far from the rate at that very frequency. Mass and bonds interfere, so their separate parts don't add up to the whole. A resonance here is a frequency at which one scattering channel's phase shift rises through an odd multiple of π/2, where that channel scatters as strongly as it can. It may be sharp or very broad, and is counted only if the shift goes on by at least 0.1π before it falls back. The shifts are found with the crystal's spectrum smoothed over about 0.2% of its highest frequency, so a resonance that needs a sharper feature of that spectrum, such as a flat band's edge, isn't counted. In 200 tests on coarser grids of frequencies and wavevectors, 96% gave the same result within 3%. In the others the lowest resonance moved by up to 60%, or was found on only one grid.", "The pure crystal was relaxed in each method, at 0 K and with no thermal expansion. HSE06's was relaxed in r²SCAN with the hybrid's change in the forces and stress added, as found in a supercell of 64 atoms.", "Its harmonic force constants come from moving each atom by ±0.02 Å, in r²SCAN in a supercell of 216 atoms. HSE06's and PBEsol's are those, plus the method's own difference from r²SCAN in 64 atoms. Each supercell has one k-point, away from Γ, and a cutoff of 420 eV. The dipoles' long-range part has VASP's Born charges in PBEsol, and the electronic permittivity in r²SCAN from our DFT code. It's multiplied by 0.97 in HSE06 and 0.83 in PBEsol, as fitted to their distant force constants.", "Its third- and fourth-order constants were fitted to the forces in small, randomly shaken supercells, in r²SCAN and in PBEsol. HSE06 has no fit of its own. It takes r²SCAN's, with the third order multiplied by 1.06, the ratio of the two methods' cubic forces in one shaken supercell.", "The conductivity is the lattice's alone, with three-phonon, four-phonon and natural isotope scattering, and is a mean over directions unless one is named. Relaxation times were summed over a mesh of 29,791 wavevectors, except in the three lowest branches, which our own script summed over 6,000 distinct ones that crowd towards Γ. There the three- and four-phonon rates are interpolated, with the three-phonon ones near Γ calculated on meshes two and four times as fine. For longer waves than were calculated, both are taken to fall as the square of the frequency. What the full solution of the Boltzmann equation adds to the relaxation times' result was taken from a mesh of 9,261 wavevectors, and the tunnelling between branches was added."], "known_error": "This method missed our pass mark against measurements at 300 K. For 11 impurities that give few free carriers, r²SCAN's added thermal resistivity is typically off by a factor of 1.6, either way, where the mark was 1.5. The worst three are off by 2.5 to 3, and the conductivity itself typically by 22%. Of 21 pairs of their samples that differ clearly, 15 are in the right order. A twelfth impurity gave no result. The change in the force constants is cut off beyond the nearest atoms, in every method alike. Against r²SCAN's own forces for a frozen sound wave, on ten dopants, that put the bonds' part of the scattering off by about 10% in the middle of the acoustic band, and by a typical factor of 1.5 (2.7 at worst) at the lowest frequencies tested, either way. Against published calculations of 12 defects, r²SCAN's added resistivity is within 40% for nine. For three shallow dopants it's about two to four times smaller than theirs, which we haven't explained."}, "results": {"r²SCAN": {"mean_conductivity_at_300_K_W_per_m_K": {"pure": 788, "1e17 per cm³": 787, "1e18 per cm³": 779, "1e19 per cm³": 714, "1e20 per cm³": 488, "1e21 per cm³": 230}, "defects_per_cm3_that_lower_it_by": {"a tenth": 1.1e+19, "half": 2.1e+20}, "with_1e20_defects_per_cm3": {"fall_at_300_K_percent": 38, "added_thermal_resistivity_at_300_K_m_K_per_kW": 0.78, "conductivity_at_300_K_with_part_of_the_scattering_W_per_m_K": {"the change of mass alone": 515, "the change of the bonds alone": 639}, "other_conductivities_W_per_m_K": {"at 200 K": {"pure": 1530, "with_defects": 969}, "at 400 K": {"pure": 588, "with_defects": 375}, "at 600 K": {"pure": 414, "with_defects": 287}, "with boundaries that limit free paths to 20 nm, at 300 K": {"pure": 67.5, "with_defects": 57.8}, "with boundaries that limit free paths to 100 nm, at 300 K": {"pure": 216, "with_defects": 151}, "with boundaries that limit free paths to 1000 nm, at 300 K": {"pure": 535, "with_defects": 316}}, "below_which_half_of_the_heat_is_carried_by_relaxation_times_at_300_K": {"frequency_THz": {"pure": 11}, "free_path_nm": {"pure": 270}}, "mean_scattering_rates_of_phonons_at_300_K_per_ns": {"3 THz": {"by_the_defects": 0.057, "by_their_mass_alone": 0.043, "by_their_bonds_alone": 0.016, "in_the_pure_crystal": 5.4}, "4 THz": {"by_the_defects": 0.19, "by_their_mass_alone": 0.14, "by_their_bonds_alone": 0.051, "in_the_pure_crystal": 9.0}, "6 THz": {"by_the_defects": 1.2, "by_their_mass_alone": 0.89, "by_their_bonds_alone": 0.31, "in_the_pure_crystal": 19}, "8 THz": {"by_the_defects": 5.1, "by_their_mass_alone": 3.8, "by_their_bonds_alone": 1.2, "in_the_pure_crystal": 27}, "12 THz": {"by_the_defects": 94, "by_their_mass_alone": 49, "by_their_bonds_alone": 8.1, "in_the_pure_crystal": 39}, "16 THz": {"by_the_defects": 120, "by_their_mass_alone": 75, "by_their_bonds_alone": 47, "in_the_pure_crystal": 69}}}, "lowest_resonance": "none up to 24 THz, below which over 90% of the pure crystal's heat is carried", "the_guest's_neighbours": [{"to": "4 B", "distance_Å": 1.77, "stretching_constant_eV_per_Å2": 24.7}], "N's_neighbours_in_the_pure_crystal": [{"to": "4 B", "distance_Å": 1.56, "stretching_constant_eV_per_Å2": 9.3}], "principal_stiffnesses_against_moving_that_atom_alone_eV_per_Å2": {"P": [50.2, 50.2, 50.2], "N in the pure crystal": [38.5, 38.5, 38.5]}}, "HSE06": {"mean_conductivity_at_300_K_W_per_m_K": {"pure": 879, "1e17 per cm³": 878, "1e18 per cm³": 867, "1e19 per cm³": 791, "1e20 per cm³": 533, "1e21 per cm³": 249}, "defects_per_cm3_that_lower_it_by": {"a tenth": 1e+19, "half": 2e+20}, "with_1e20_defects_per_cm3": {"fall_at_300_K_percent": 39, "added_thermal_resistivity_at_300_K_m_K_per_kW": 0.74, "conductivity_at_300_K_with_part_of_the_scattering_W_per_m_K": {"the change of mass alone": 572, "the change of the bonds alone": 705}, "other_conductivities_W_per_m_K": {"at 200 K": {"pure": 1720, "with_defects": 1060}, "at 400 K": {"pure": 651, "with_defects": 407}, "at 600 K": {"pure": 460, "with_defects": 313}, "with boundaries that limit free paths to 20 nm, at 300 K": {"pure": 69.4, "with_defects": 59.3}, "with boundaries that limit free paths to 100 nm, at 300 K": {"pure": 226, "with_defects": 156}, "with boundaries that limit free paths to 1000 nm, at 300 K": {"pure": 579, "with_defects": 333}}, "below_which_half_of_the_heat_is_carried_by_relaxation_times_at_300_K": {"frequency_THz": {"pure": 11}, "free_path_nm": {"pure": 310}}, "mean_scattering_rates_of_phonons_at_300_K_per_ns": {"3 THz": {"by_the_defects": 0.058, "by_their_mass_alone": 0.041, "by_their_bonds_alone": 0.018, "in_the_pure_crystal": 4.7}, "4 THz": {"by_the_defects": 0.19, "by_their_mass_alone": 0.14, "by_their_bonds_alone": 0.058, "in_the_pure_crystal": 8.4}, "6 THz": {"by_the_defects": 1.2, "by_their_mass_alone": 0.85, "by_their_bonds_alone": 0.34, "in_the_pure_crystal": 16}, "8 THz": {"by_the_defects": 5.2, "by_their_mass_alone": 3.6, "by_their_bonds_alone": 1.3, "in_the_pure_crystal": 23}, "12 THz": {"by_the_defects": 100, "by_their_mass_alone": 46, "by_their_bonds_alone": 8.6, "in_the_pure_crystal": 35}, "16 THz": {"by_the_defects": 120, "by_their_mass_alone": 75, "by_their_bonds_alone": 50, "in_the_pure_crystal": 65}}}, "lowest_resonance": "none up to 24 THz, below which over 90% of the pure crystal's heat is carried", "the_guest's_neighbours": [{"to": "4 B", "distance_Å": 1.76, "stretching_constant_eV_per_Å2": 26.2}], "N's_neighbours_in_the_pure_crystal": [{"to": "4 B", "distance_Å": 1.56, "stretching_constant_eV_per_Å2": 10.5}], "principal_stiffnesses_against_moving_that_atom_alone_eV_per_Å2": {"P": [50.7, 50.7, 50.7], "N in the pure crystal": [40.2, 40.2, 40.2]}}, "PBEsol": {"mean_conductivity_at_300_K_W_per_m_K": {"pure": 844, "1e17 per cm³": 843, "1e18 per cm³": 833, "1e19 per cm³": 757, "1e20 per cm³": 505, "1e21 per cm³": 232}, "defects_per_cm3_that_lower_it_by": {"a tenth": 9.6e+18, "half": 1.8e+20}, "with_1e20_defects_per_cm3": {"fall_at_300_K_percent": 40, "added_thermal_resistivity_at_300_K_m_K_per_kW": 0.79, "conductivity_at_300_K_with_part_of_the_scattering_W_per_m_K": {"the change of mass alone": 547, "the change of the bonds alone": 671}, "other_conductivities_W_per_m_K": {"at 200 K": {"pure": 1640, "with_defects": 996}, "at 400 K": {"pure": 626, "with_defects": 389}, "at 600 K": {"pure": 436, "with_defects": 298}, "with boundaries that limit free paths to 20 nm, at 300 K": {"pure": 69.5, "with_defects": 59.3}, "with boundaries that limit free paths to 100 nm, at 300 K": {"pure": 225, "with_defects": 154}, "with boundaries that limit free paths to 1000 nm, at 300 K": {"pure": 566, "with_defects": 323}}, "below_which_half_of_the_heat_is_carried_by_relaxation_times_at_300_K": {"frequency_THz": {"pure": 11}, "free_path_nm": {"pure": 290}}, "mean_scattering_rates_of_phonons_at_300_K_per_ns": {"3 THz": {"by_the_defects": 0.065, "by_their_mass_alone": 0.045, "by_their_bonds_alone": 0.02, "in_the_pure_crystal": 5.2}, "4 THz": {"by_the_defects": 0.22, "by_their_mass_alone": 0.15, "by_their_bonds_alone": 0.065, "in_the_pure_crystal": 9.2}, "6 THz": {"by_the_defects": 1.4, "by_their_mass_alone": 0.96, "by_their_bonds_alone": 0.38, "in_the_pure_crystal": 17}, "8 THz": {"by_the_defects": 6.5, "by_their_mass_alone": 4.2, "by_their_bonds_alone": 1.4, "in_the_pure_crystal": 23}, "12 THz": {"by_the_defects": 130, "by_their_mass_alone": 57, "by_their_bonds_alone": 11, "in_the_pure_crystal": 37}, "16 THz": {"by_the_defects": 110, "by_their_mass_alone": 69, "by_their_bonds_alone": 53, "in_the_pure_crystal": 69}}}, "lowest_resonance": "none up to 24 THz, below which over 90% of the pure crystal's heat is carried", "the_guest's_neighbours": [{"to": "4 B", "distance_Å": 1.77, "stretching_constant_eV_per_Å2": 24.7}], "N's_neighbours_in_the_pure_crystal": [{"to": "4 B", "distance_Å": 1.56, "stretching_constant_eV_per_Å2": 10.0}], "principal_stiffnesses_against_moving_that_atom_alone_eV_per_Å2": {"P": [47.6, 47.6, 47.6], "N in the pure crystal": [37.6, 37.6, 37.6]}}}, "agreement": "At 300 K, 1e20 of these defects per cm³ lower the mean conductivity by 38% in r²SCAN, 39% in HSE06 and 40% in PBEsol. So the methods agree closely on the added resistivity, whose largest value is 1.07 times the smallest. Beside that of the N that it replaces, the guest's mean stiffness is 30% higher in r²SCAN, 26% higher in HSE06 and 26% higher in PBEsol. In every method the change of mass alone scatters more than that of the bonds. None of them has a resonance in the range that was searched.", "structure": {"host": {"cell_in_Å": {"r²SCAN": {"a": 3.613}, "HSE06": {"a": 3.597}, "PBEsol": {"a": 3.607}}, "sites_in_r²SCAN": [["B", "4a", 0.0, 0.0, 0.0], ["N", "4c", 0.25, 0.25, 0.25]], "starting_structure": "a measured one from the Crystallography Open Database"}, "the_guest's_place_in_r²SCAN_as_fractions_of_the_cell": [0.25, 0.25, 0.25], "nearby_atoms_in_r²SCAN_in_Å_from_the_guest_with_x_along_a_and_y_in_the_plane_of_a_and_b": [["P", 0.0, 0.0, 0.0], ["B", -1.02, -1.02, -1.02], ["B", 1.02, 1.02, -1.02], ["B", 1.02, -1.02, 1.02], ["B", -1.02, 1.02, 1.02], ["N", 1.85, 1.85, -0.01], ["N", -1.85, -1.85, -0.01], ["N", -1.85, -0.01, -1.85], ["N", 0.01, 1.85, -1.85], ["N", 1.85, -0.01, 1.85], ["N", 0.01, -1.85, 1.85], ["N", 1.85, -1.85, 0.01], ["N", -0.01, -1.85, -1.85], ["N", 1.85, 0.01, -1.85], ["N", -1.85, 1.85, 0.01], ["N", -1.85, 0.01, 1.85], ["N", -0.01, 1.85, 1.85]]}, "notes": {"on all the methods": ["These values are for this defect alone, spread at random, with no clusters or precipitates. The higher concentrations may be far more than the crystal can dissolve.", "Spin–orbit coupling is left out.", "In r²SCAN, the added resistivity at 1e20 per cm³ changes by 1.3% without the finest mesh of wavevectors, by relaxation times, and by 2.5% if the second neighbours' own force constants come from the strain alone.", "The pure crystal's own force constants and scattering rates were calculated once beforehand, in 86 core-hours, which the runs below leave out."]}, "run_times": ["r²SCAN relaxation in VASP (64 atoms): 184 s on 32 vCPUs (Intel Xeon).", "r²SCAN relaxation in VASP, 2 runs (64 to 216 atoms): 24 to 741 s each on 16 vCPUs (AMD EPYC).", "r²SCAN force constants in VASP, 2 runs (64 to 216 atoms): 255 to 2,201 s each on 16 vCPUs (Intel Xeon).", "the change in the force constants, and the supercell's stability, 4 runs: 1 to 3 s each on 4 vCPUs (AMD EPYC, Intel Xeon).", "the T-matrix, and the Boltzmann equation in phono3py, 3 runs: 295 to 339 s each on 16 vCPUs (Intel Xeon).", "the scattering's phase shifts, for any resonances, 3 runs: 79 to 116 s each on 16 vCPUs (Intel Xeon).", "HSE06 relaxation in VASP (64 atoms): 163 s on 16 vCPUs (AMD EPYC).", "HSE06 force constants in VASP (64 atoms): 406 s on 16 vCPUs (Intel Xeon).", "PBEsol relaxation in VASP (64 atoms): 42 s on 16 vCPUs (AMD EPYC).", "PBEsol force constants in VASP (64 atoms): 105 s on 16 vCPUs (AMD EPYC)."]}